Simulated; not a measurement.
{"formula": "TaPd7", "space_group": "I4/mmm", "property": "relaxed structure and formation energy", "method": {"name": "r²SCAN", "program": "dft", "known_error": "On alloys and other crystals with few anions or none in our tests, it missed measured formation enthalpies by 0.05 eV per atom and volumes by 1.5% on average. Its competing phases and elements may have used one too. Put on one zero, their energies agreed within 0.13 meV per atom in nine of ten, but about one magnetic run in fifty ended in another state."}, "notes": ["A learned potential took the relaxation's first steps, and DFT finished it. No distortion of lower symmetry was looked for, except any that an order of spins or orbitals brings, so the crystal may be unstable against one.", "The values with spin–orbit coupling rest on a further run, with no atom moved. All the others leave it out.", "The hull is built from a list of measured and predicted phases of these elements, in the same method. Most of those were relaxed by a learned potential and then loosely by DFT, which in a few left the potential's cell as it was.", "In our tests the cohesive energies of 22 transition metals missed by 0.4 eV per atom on average, and a compound carries its elements' errors in proportion.", "The states at the Fermi level are averaged over about 0.1 eV.", "A label such as Pd1 counts that element's sites, in the structure's order.", "The formation energy is relative to bcc Ta and fcc Pd (ferromagnetic in r²SCAN, unlike the real metal; the moments lower it by about 10 meV per atom).", "Our list of phases has no other structure of this formula, so none was compared."], "values": {"formation_energy_eV_per_atom": -0.327, "energy_above_hull_meV_per_atom": 20, "cohesive_energy_eV_per_atom": 4.91, "band_gap_eV": 0.0, "states_at_fermi_level_per_eV_per_atom": 0.33, "unenhanced_sommerfeld_coefficient_mJ_per_K2_per_mol_of_atoms": 0.78, "density_g_per_cm3": 12.73, "volume_Å3_per_atom": 15.09, "magnetic_order": "none", "formation_energy_with_spin_orbit_eV_per_atom": -0.326, "band_gap_with_spin_orbit_eV": 0.0, "states_at_fermi_level_with_spin_orbit_per_eV_per_atom": 0.34, "dimensions_of_bonding": 3, "is_polar": false, "nearest_neighbours_Å": {"Pd–Pd": 2.72, "Ta–Pd": 2.72}, "neighbours": {"Ta": "12 Pd (8 at 2.72 and 4 at 2.79 Å) [cuboctahedron]", "Pd1": "8 Pd at 2.72 Å and 4 Ta at 2.79 Å [cuboctahedron]", "Pd2": "12 Pd (8 at 2.79 and 4 at 2.83 Å) [cuboctahedron]", "Pd3": "2 Ta at 2.72 Å and 10 Pd (2 at 2.72, 6 at 2.79 and 2 at 2.83 Å) [cuboctahedron]"}, "shortest_distances_of_other_pairs_Å": {"Ta–Ta": 3.95}, "lowest_mixture_of_other_formulas": [{"formula": "TaPd8", "space_group": "I4/mmm", "share_of_atoms": 0.75, "formation_energy_eV_per_atom": -0.328, "structure_is_from": "OQMD"}, {"formula": "TaPd5", "space_group": "Cmmm", "share_of_atoms": 0.25, "formation_energy_eV_per_atom": -0.4, "structure_is_from": "Alexandria"}], "energy_above_that_mixture_meV_per_atom": 20}, "structure": {"cell": {"a": 3.951, "c": 15.467}, "sites": [["Ta", "2a", 0, 0, 0], ["Pd", "2b", 0, 0, 0.5], ["Pd", "4e", 0, 0, 0.2518], ["Pd", "8g", 0, 0.5, 0.1208]], "relaxed_in": "r²SCAN", "before_relaxation": {"source": "a calculated one from the Alexandria database", "space_group": "I4/mmm", "cell": {"a": 3.979, "c": 15.7}, "sites": [["Ta", "2a", 0, 0, 0], ["Pd", "2b", 0, 0, 0.5], ["Pd", "4e", 0, 0, 0.2521], ["Pd", "8g", 0, 0.5, 0.1208]]}}, "notes_on_the_results": {"notes": ["The relaxed crystal is itself among the listed phases, one from Alexandria.", "No lower state came from starting with parallel or opposed spins."]}, "run_times": {"relaxation_and_ground_state": ["The learned potential PET-MAD, first guess at the structure, which DFT may not use (8 atoms): 9 s on 4 vCPUs (AMD EPYC).", "r²SCAN single point, 12 runs: from 6 s (8 atoms, 64 k-points, spin-polarised) to 27 s (16 atoms, 196 k-points, spin-polarised, light settings) on 4 vCPUs (AMD EPYC), summing to 2.0 min.", "r²SCAN single point, 2 runs (16 atoms, spin-polarised, light settings): 19 s (200 k-points) and 20 s (288 k-points) on 16 vCPUs (AMD EPYC).", "r²SCAN relaxation (8 atoms, 400 k-points, 6 steps): 12 s on 4 vCPUs (AMD EPYC).", "r²SCAN single point with band energies (8 atoms, 400 k-points, bands at 172 k-points): 16 s on 4 vCPUs (AMD EPYC).", "r²SCAN single point with density of states (8 atoms, 144 k-points, 1,152-point k-mesh for the density of states): 9 s on 4 vCPUs (AMD EPYC).", "r²SCAN+SOC single point with density of states (8 atoms, 144 k-points, 1,152-point k-mesh for the density of states): 12 s on 16 vCPUs (AMD EPYC).", "Together these used 25 vCPU-minutes."]}}